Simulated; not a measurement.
{"material": "amorphous As₃₃Se₄₃S₂₄", "family": "selector and phase-change alloys", "design": {"base": "Se", "second": "As", "second_percent": 33, "third": "S", "third_percent": 24, "fourth": null, "fourth_percent": 0}, "nominal_atomic_percent": {"As": 33.0, "S": 24.0, "Se": 43.0}, "method": "A learned potential (a NEP) cooled 6 melts of about 100 atoms (starting temperature 1200 K) at 0.7 K/ps, under 0.3 GPa, and another, PET-MAD, annealed them. r²SCAN+rVV10 then relaxed each glass's atoms and volume at 0 K. The melts were cooled under a load, which was chosen to bring six trial glasses near their measured densities. So fast a quench leaves more disorder than a real glass has, and the composition may really crystallise or unmix. VASP then calculated the cells in r²SCAN+rVV10 at one k-point, without spin. A cell counts as relaxed if no force is over 0.15 eV/Å. A learned potential proposes how the ions follow a strain or a field, and directions in which it slides are pinned. That can leave one cell's modulus a fifth too high. The moduli are Voigt's averages, an upper bound. Neighbours are counted within 0.4 Å of the sum of their covalent radii but not across four-membered rings, and their means are over the atoms. The mean bond length averages each kind of bond's median. The formation energy is from the elements' crystals and molecules, whose runs had their own cutoff and k-meshes, with no correction. The electrons' responses are plain r²SCAN's. The spectrum is of independent electrons on a finer mesh, with the empty bands raised by HSE06's shift. Tauc's line is fitted where α is 100,000 to 400,000 per cm. The index is at 1550 nm, from that spectrum alone. The index leaves out the defects' absorption, below the Tauc gap or under 0.25 eV in r²SCAN. A nearly gapless cell's index can be a fifth from the others'.", "check_against_measurements": {"summary": "Against measurements on chalcogenide films and glasses, this method's mean error, and its root-mean-square error in a change, were: density 3% low and 4% (32 cases, and 1 with no value); Young's modulus 14% low and 20% (32 cases); index 7% high and 11% (18 cases); dielectric constant κ 4% high and 24% (8 cases, and 2 with no value); Tauc gap 22% low and 29% (27 cases). Over amorphous materials of all sorts, they were 1% high and 2% for 50 bond lengths, and 1% high and 13% for 53 coordination numbers. Between like materials the Tauc gap did no better than predicting no change. There were too few cases to judge dielectric constant κ. No formation energy or thermal conductivity was compared.", "properties": {"density": {"bar": "met", "least_change_taken_as_resolved": "10%"}, "Young's modulus": {"bar": "missed, with an error in a change of 20%, against a bar of 13% and 44% for predicting no change", "least_change_taken_as_resolved": "22%"}, "refractive index": {"bar": "missed, with an error in a change of 11%, against a bar of 3.5% and 22% for predicting no change", "least_change_taken_as_resolved": "13%"}, "mean bond length": {"bar": "missed, with an error in a change of 2.7% among films, against a bar of 2% and 22% for predicting no change", "least_change_taken_as_resolved": "4%"}, "mean coordination number": {"bar": "missed, with an error in a change of 13% (15% among films), against a bar of 10% and 69% for predicting no change", "least_change_taken_as_resolved": "17%"}}, "failed": {"Tauc gap, between like materials": "an error in a change of 29%, against a bar of 9% and 24% for predicting no change"}}, "remarks": ["Tauc's line is fitted to the cells' mean r²SCAN spectrum of independent electrons, raised by that much, where α is 100,000 to 400,000 cm⁻¹."], "density_g_per_cm3": {"mean": 3.897, "standard_error": 0.013, "cells": 6}, "youngs_modulus_gpa": {"mean": 12.998, "standard_error": 0.506, "cells": 6}, "refractive_index": {"mean": 2.646, "standard_error": 0.018, "cells": 4}, "static_dielectric_constant": {"mean": 9.676, "standard_error": 0.344, "cells": 4}, "tauc_gap_ev": {"mean": 1.771, "standard_error": 0.011, "cells": 4}, "mean_coordination": {"mean": 2.33, "standard_error": 0.005, "cells": 6}, "mean_bond_length_angstrom": {"mean": 2.359, "standard_error": 0.001, "cells": 6}, "formation_energy_ev_per_atom": {"mean": -0.027, "standard_error": 0.001, "cells": 6}, "reuss_lower_bound_on_youngs_modulus_gpa": 9.715, "neighbours": {"As": {"S": {"number": 1.162, "median_distance_angstrom": 2.28}, "Se": {"number": 1.838, "median_distance_angstrom": 2.432}}, "S": {"As": {"number": 1.597, "median_distance_angstrom": 2.28}, "S": {"number": 0.097, "median_distance_angstrom": 2.035}, "Se": {"number": 0.292, "median_distance_angstrom": 2.212}}, "Se": {"As": {"number": 1.411, "median_distance_angstrom": 2.432}, "S": {"number": 0.163, "median_distance_angstrom": 2.212}, "Se": {"number": 0.426, "median_distance_angstrom": 2.352}}}, "spectrum": {"note": "Near and below the gap it includes the defect states that so fast a quench leaves.", "photon_energy_ev": [0.8, 1.3, 1.8, 2.3, 2.8, 3.3, 3.8, 4.3, 4.8], "epsilon_2": [0.0, 0.0, 0.123, 1.643, 4.55, 6.834, 8.178, 8.683, 8.675]}, "notes_on_the_results": {"remarks": ["HSE06's highest filled and lowest empty levels at Γ, which may be a defect's, lie 1.86, 1.96, 1.90, 1.55 eV apart in the cells. It puts the six levels on each side of the gap 0.57 eV further apart, on average, than r²SCAN does.", "The cells' own indices are 2.668, 2.607, 2.624, 2.683, and those cells' mean density is 3.895 g/cm³."]}, "run_times": ["melt and quench on a learned NEP in LAMMPS, and an anneal on PET-MAD-S 1.6, 6 runs (97 to 103 atoms): 788 to 1,742 s each on 4 vCPUs (AMD EPYC, Intel Xeon).", "r²SCAN+rVV10 relaxation in VASP, 6 runs (97 to 103 atoms): 522 to 2,238 s each on 16 vCPUs (AMD EPYC, Intel Xeon).", "r²SCAN response to a field in VASP, 4 runs (97 to 103 atoms): 1,265 to 3,731 s each on 16 vCPUs (AMD EPYC, Intel Xeon).", "r²SCAN+rVV10 force constants in VASP, 4 runs (97 to 103 atoms): 603 to 763 s each on 16 vCPUs (AMD EPYC, Intel Xeon).", "r²SCAN+rVV10 elastic constants in VASP, 6 runs (97 to 103 atoms): 690 to 1,670 s each on 16 vCPUs (AMD EPYC, Intel Xeon).", "HSE06 levels in VASP, 4 runs (97 to 103 atoms): 146 to 267 s each on 16 vCPUs (AMD EPYC).", "r²SCAN optical spectrum in VASP, 4 runs (97 to 103 atoms): 422 to 827 s each on 16 vCPUs (AMD EPYC, Intel Xeon)."]}